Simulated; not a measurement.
{"formula": "ErSCl", "space_group": "Pmmn", "property": "band gap under pressure", "method": {"name": "r²SCAN+rVV10, from cells of slightly less and more volume with the shape and atoms relaxed, at 0 K", "program": "our DFT code", "known_error": "In our tests of r²SCAN on nine mostly stiff crystals without moments, the gap's dE/d ln V was on average 1.0 eV from the measured one and its dE/dP 7 meV per GPa, though a soft crystal's error per GPa can be many times that; none of those tests used our PAW files with 4f in the core."}, "notes": ["Its molecules, chains or layers are only weakly bound to one another, so the modulus, and any slope per GPa, is rough.", "With 4f held in the core, the band edges are those of the other electrons, and the real crystal may have a 4f level between them.", "The remaining notes are on the crystal's structure and ground state.", "Er is calculated as trivalent, with its 4f electrons held in the core, so their moment and levels are left out. Its PAW file is pslibrary's, regenerated with an added f projector that was set by agreement with VASP.", "The gap in r²SCAN+rVV10 is usually too narrow, but the 4f levels that are left out, above all Pr's and Tb's, can really lie inside a wide gap, and make the real one narrower still."], "structure": {"origin_choice": 2, "cell": {"a": 3.926, "b": 5.295, "c": 7.424}, "sites": [["Er", "2a", 0.25, 0.25, 0.153], ["S", "2b", 0.25, 0.75, 0.099], ["Cl", "2b", 0.25, 0.75, 0.6121]], "relaxed_in": "r²SCAN+rVV10", "starting_structure": "a calculated one from the Materials Project"}, "values": {"gap_slope_with_pressure_meV_per_GPa": -62.6, "gap_slope_with_log_volume_eV": 1.55, "least_direct_gap_slope_with_log_volume_eV": 1.41, "hydrostatic_bulk_modulus_GPa": 24.7}, "ground_state": {"method": "r²SCAN+rVV10", "program": "our DFT code", "energy_above_hull_meV_per_atom": 0, "band_gap_eV": 3.23, "magnetic_order_without_4f_moments": "none"}, "notes_on_the_results": {"notes": ["With 2% less and more volume (steps of 0.02 in ln V), and the shape and atoms relaxed, the pressure changes by +0.56 and −0.43 GPa, which is a bulk modulus of 24.7 GPa. Each 1% of volume changes a by 0.12%, b by 0.11% and c by 0.78%.", "The r²SCAN+rVV10 gap changes by −31 meV when squeezed and by +31 meV when stretched, so dE/d ln V is 1.55 eV and dE/dP is −62.6 meV per GPa.", "The least direct gap changes by −27 meV when squeezed and by +30 meV when stretched, so its dE/d ln V is 1.41 eV and its dE/dP is −57.1 meV per GPa."]}, "run_times": {"this_property": ["Our DFT code, r²SCAN+rVV10 relaxation in a fixed cell, 8 runs (6 atoms, 240 k-points): from 6 s (1 step) to 12 s (4 steps) on 16 vCPUs (AMD EPYC), summing to 70 s.", "Our DFT code, r²SCAN+rVV10 single point with band energies, 3 runs (6 atoms, 72 k-points): from 8 s (bands at 58 k-points) to 8 s (bands at 57 k-points) on 4 vCPUs (AMD EPYC), summing to 24 s.", "Together these used 20 vCPU-minutes."]}}